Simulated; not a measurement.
{"formula": "PdPt15Zn4", "space_group": "P4/mmm", "property": "optical response and colour of a metal", "method": {"name": "r²SCAN", "program": "dft", "known_error": "In our tests on 21 metals, its reflectance near 633 nm missed the measured one by 4 percentage points in the median, but by 19 to 28 in copper, TiN and AuAl₂, and in an earlier test by 38 in VN."}, "notes": ["The spectrum is that of independent particles, without local fields or spin–orbit coupling. The free electrons' damping isn't calculated, but taken as 0.1 eV. The transitions between bands are smeared by 0.1 eV, and their lifetimes, which would smooth peaks and dips, are left out.", "A reflectance is a flat surface's at normal incidence, and the colour is that of its mirror reflection in daylight. They and ε are means over polarisations. The film is free-standing and has that mean ε, and the sunlight is AM1.5G. The sphere is far smaller than the wavelength, and a value for a range is a mean over photon energy.", "The lowest plasmon is taken as the first energy at which ε₁ rises through zero with an ε₂ under 2, or under 5 if that zero is sharp."], "values": {"unscreened_plasma_energy_of_free_electrons_eV": 5.04, "least_unscreened_plasma_energy_over_polarisations_eV": 4.62, "polarisation_of_plasmon_and_onset": "across c", "lowest_plasmon_eV": null, "interband_onset_eV": null, "reflectance_percent": {"450 nm": 62, "550 nm": 66, "633 nm": 69, "650 nm": 70}, "permittivity_at_633_nm": {"ε1": -14, "ε2": 22}, "interband_ε2": {"0.5 eV": 97, "0.75 eV": 85, "1 eV": 60, "1.25 eV": 40, "1.5 eV": 32, "2 eV": 21, "3 eV": 13, "5 eV": 4.7}, "plasmonic_quality_−ε1/ε2_at_633_nm": 0.64, "colour_CIELAB": {"L*": 85, "a*": 0, "b*": 4, "C*": 4}, "sunlight_absorbed_by_an_opaque_piece_percent": 28, "daylight_through_a_10_nm_film_percent": 20, "width_of_hyperbolic_range_eV": 0.0, "absorption_of_a_small_sphere_in_water_um2_per_um3": {"400 to 700 nm": 14, "700 to 1350 nm": 2.9}, "mean_interband_ε2_from_800_to_2500_nm": 60}, "structure": {"cell": {"a": 3.9, "c": 19.518}, "sites": [["Pd", "1a", 0, 0, 0], ["Pt", "1c", 0.5, 0.5, 0], ["Pt", "2e", 0, 0.5, 0.5], ["Pt", "2h", 0.5, 0.5, 0.2011], ["Pt", "2h", 0.5, 0.5, 0.3999], ["Pt", "4i", 0, 0.5, 0.1025], ["Pt", "4i", 0, 0.5, 0.3005], ["Zn", "2g", 0, 0, 0.2013], ["Zn", "2g", 0, 0, 0.4007]], "relaxed_in": "r²SCAN", "starting_structure": "a calculated one from the Alexandria database"}, "ground_state": {"method": "r²SCAN", "program": "dft", "energy_above_hull_meV_per_atom": 0, "magnetic_order": "none"}, "notes_on_the_results": {"notes": ["The free electrons' plasma energy is 5.04 eV (5.2 across c and 4.6 along c). The plasmon is given for light polarised across c, where the crystal conducts best. That polarisation's ε₁ first rises through zero at 5.44 eV, but with an ε₂ of 4.8 that is too damped to count as a plasmon. With such a loss a zero counts only if its width is under a fifth of its energy, and this one's width is 4.05 eV. That polarisation has no plasmon up to 24 eV.", "For light polarised across c, the ε₂ of the transitions between bands is already over 1 at 0.3 eV, the lowest energy that is looked at, so no onset is given.", "Between 0.5 and 5 eV, a small sphere of it in water absorbs with its most prominent peak at 4.96 eV, where its cross-section for each volume is 101 μm² per μm³ and ε is −2.2 + 4.8i for the polarisation that absorbs most. The sphere's plasmon needs ε₁ near −3.5 and a small ε₂.", "From 5.44 eV to 5.73 eV, ε₁ is negative for one polarisation and positive for another, and that is the widest of several such stretches. But to count as hyperbolic it has to be larger in size than ε₂ in both, and no such range is 0.05 eV wide. Within that stretch it comes nearest at 5.60 eV, where ε is −0.27 + 5.3i across c and 0.11 + 5.0i along c."]}, "run_times": {"this_property": ["r²SCAN single point with independent-particle optics (20 atoms, 256 k-points, 128-point k-mesh for the optics, 343 bands, k·p interpolation between the k-points): 10 min on 4 vCPUs (Intel Xeon)."]}}